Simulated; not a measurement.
{"title": "Further dissociation, on bare cubic TaN(100), distorted: first Si₂Cl₆ dissociates at its bond to SiCl₃; and in this step the fragment gives Cl to the face", "sort": "further dissociation", "process": "Steps of this sort occur in chemical vapour and atomic layer deposition. These molecules and this surface are one of many combinations that were calculated for comparison, and need not be a working process.", "equation": "SiCl₃* → SiCl₂* + Cl*", "notation": "A star marks what is bound to the surface. SiCl₃ is trichlorosilyl.", "surface": "bare cubic TaN(100), distorted, carrying the product of Si₂Cl₆ → SiCl₃* + SiCl₃*. Its Si atom is bonded to no atom of the face's own", "molecules": ["Si₂Cl₆, hexachlorodisilane (HCDS)"], "series": [{"series": "on several surfaces: first Si₂Cl₆ dissociates at its bond to SiCl₃; and in this step the fragment gives Cl to the face", "what_changes": "the surface", "here": "bare cubic TaN(100), distorted"}], "method": {"slab": "The slab was cut from the bulk crystal, with 3 atomic layers. The lowest is held at the bulk's places. The best arrangements from annealing with the learned potential PET-MAD-S were at most 0.01 eV lower in DFT. The cell has r²SCAN+rVV10's own lattice constants. Real cubic TaN has vacancies. This perfect, thin slab distorts, which lifts one top N in four and lowers the energy by about 0.17 eV for each top Ta. That pattern is this cell's, not a measured one, and an adsorbate can change it. For this record DFT relaxed all but the 32 held atoms of the slab's 104 (Ta₄₈Si₂N₄₈Cl₆), in a periodic cell of 12.41 by 12.41 Å at 90° (1.54 nm²) that is 22.5 Å high.", "dft": "Plane-wave PAW DFT in our DFT code, with a cutoff of 510 eV (around which the plane waves fade out), a 3×3 mesh of k-points centred on Γ, Gaussian smearing of 0.2 eV and a dipole correction. Structures were converged on r²SCAN+rVV10's own forces, to 0.03 eV/Å unless a doubt says otherwise, by our optimiser, in which a learned potential only chooses the next point. Each energy is then a single point with a search for lower electronic states, magnetic ones included. The values in rev-vdW-DF2 and RPBE are such single points on r²SCAN+rVV10's structures, and not those methods' own minima or saddles. RPBE has no dispersion term, so can put a state that dispersion binds, as it does a large adsorbed molecule, far too high.", "search": "Paths were searched with the potential PET-MAD (PET-MAD-S 1.6, learned from r²SCAN without spin), with D3(BJ) added. From 7 choices of reacting atoms it relaxed 233 poses with the bonds half made, tried to climb from 23 of them to saddles, and drove the bonds from 20 other starts, and found 24 paths, repeats included. The choices were of these sorts: towards a Ta atom bonded to one Cl and five N; towards a Ta atom bonded to five N. A second learned potential made 136 further searches for saddles. 8 of the lowest paths were then tried in DFT. The record gives one that runs downhill from the gas if there is one, and otherwise the lowest, preferring those without side reactions. Each saddle has a negative curvature in DFT, and was followed down on both sides. A lower path, or another reaction altogether, may exist.", "zero_point_terms": "They are harmonic, from the vibrations of 10 atoms at and around the reacting bonds, with all the others held. Each is for r²SCAN+rVV10's own states, and needn't suit a method whose value is between others.", "warnings": "The optimiser's points go through the program's interface for dynamics, which can warn of a trajectory's energy whenever the search jumps to an unrelated structure. A real change of electronic state at a given structure shows against its single point, and is then listed as a doubt."}, "known_errors": ["This sort of step hasn't been checked against measurements. Where 17 of our saddles' energies from the gas were set against experiments, mostly for small molecules on silicon and metals, r²SCAN+rVV10 was off by 0.38 eV on average (70% of their mean size), and too low in 16. On the same structures the error was 0.30 eV (55%) in rev-vdW-DF2, 0.28 eV (51%) in RPBE.", "In 97 random steps of this kind, searched with one potential, a second search with twice the tries found a path more than 0.1 eV lower, or one with no barrier, in 16, where barriers averaged 0.9 eV. Three slower ones hadn't ended, and neither search can find a mechanism that wasn't among its routes.", "On our structures, mostly of non-metals, VASP's single points repeated 133 of r²SCAN+rVV10's barriers to 0.008 eV on average (1% of their mean size), and 159 reaction energies to 0.012 eV (1%). A finer k-mesh moved such values by under 0.01 eV on average (under 1%), and by 0.17 eV at most.", "This face's energies depend on the slab's thickness. Molecules and reactions weren't tested so. ", "Energies are electronic ones, extrapolated to no smearing, with no zero-point, thermal or entropy terms and no spin–orbit coupling. They hold for this slab and coverage, and the slab's size wasn't varied for this case."], "doubts": ["Some of these results are doubtful; see the notes after them."], "reacting_bonds": {"site_and_mechanism": "towards a Ta atom bonded to five N", "bonds_to_break": ["Si97–Cl103"], "pairs_that_the_search_drew_together": ["Cl103–Ta71"]}, "outcome": "One saddle was found on the path.", "values": [{"quantity": "barrier", "definition": "The energy of the saddle less that of the path's start. In RPBE, another of the path's saddles or minima gives a larger value, which is the one given.", "eV": {"r²SCAN+rVV10": 0.1, "rev-vdW-DF2": 0.07, "RPBE": 0.24}, "agreement": "The slab's 2 methods with dispersion span 0.03 eV.", "zero_point_term_to_add_eV": {"r²SCAN+rVV10": -0.01}}, {"quantity": "reverse barrier", "definition": "The energy of the saddle less that of the path's end.", "eV": {"r²SCAN+rVV10": 0.19, "rev-vdW-DF2": 0.1, "RPBE": 0.14}, "agreement": "The slab's 2 methods with dispersion span 0.09 eV, or 47% of r²SCAN+rVV10's value.", "zero_point_term_to_add_eV": {"r²SCAN+rVV10": -0.01}}, {"quantity": "reaction energy"}, {"quantity": "reaction energy to the lowest product found"}], "rate_constants": {"about": "log₁₀ of rates in s⁻¹ over one saddle at one site, by harmonic transition-state theory. Each takes its method's energies, and r²SCAN+rVV10's quantum vibrations of the atoms that the zero-point terms cover, with those under 50 cm⁻¹ raised to that. The spread is that of the methods with dispersion. It isn't the whole error, since tunnelling, other paths, anharmonic motion and the other atoms' entropy are left out. None is given where a barrier is too low for the theory, or from a molecule that the method binds by under 3kT. They haven't been checked against measurements, and aren't rates of growth or etching.", "tables": [{"of": "From the path's start over the saddle. In RPBE another saddle or minimum gives a larger rise, so there the step is probably slower.", "rates": [{"celsius": 100, "log10_per_second": {"r²SCAN+rVV10": 11.4, "rev-vdW-DF2": 11.8, "RPBE": 11.1}, "spread_in_decades": 0.4}, {"celsius": 200, "log10_per_second": {"r²SCAN+rVV10": 11.7, "rev-vdW-DF2": 12.0, "RPBE": 11.5}, "spread_in_decades": 0.3}, {"celsius": 300, "log10_per_second": {"r²SCAN+rVV10": 11.8, "rev-vdW-DF2": 12.1, "RPBE": 11.7}, "spread_in_decades": 0.3}, {"celsius": 400, "log10_per_second": {"r²SCAN+rVV10": 12.0, "rev-vdW-DF2": 12.2, "RPBE": 11.9}, "spread_in_decades": 0.2}]}, {"of": "Backwards from the path's end over the saddle.", "rates": [{"celsius": 100, "log10_per_second": {"r²SCAN+rVV10": 10.1, "rev-vdW-DF2": 11.4, "RPBE": 10.8}, "spread_in_decades": 1.3}, {"celsius": 200, "log10_per_second": {"r²SCAN+rVV10": 10.6, "rev-vdW-DF2": 11.6, "RPBE": 11.2}, "spread_in_decades": 1.0}, {"celsius": 300, "log10_per_second": {"r²SCAN+rVV10": 11.0, "rev-vdW-DF2": 11.8, "RPBE": 11.4}, "spread_in_decades": 0.8}, {"celsius": 400, "log10_per_second": {"r²SCAN+rVV10": 11.2, "rev-vdW-DF2": 11.9, "RPBE": 11.6}, "spread_in_decades": 0.7}]}]}, "notes": ["In rev-vdW-DF2 the atoms' moments differ much from r²SCAN+rVV10's in the surface before the step, the path's start, the saddle and the path's end.", "In RPBE the atoms' moments differ much from r²SCAN+rVV10's in the surface before the step, the path's start, the saddle and the path's end."], "states": {"about": "All of these are r²SCAN+rVV10's, unless a key names another method. An atom's number is its place in the cell, and a bonded neighbour is any atom within about 1.3 times the sum of the covalent radii, which at a saddle can be a mere contact. Energies count from the surface before the step, with any arriving gas far away. An imaginary wavenumber is from DFT's curvature along a direction that the optimiser's model gave, so its size is a lower limit. Atoms' moments are Hirshfeld's. A d band's centre is taken from 10 eV below the Fermi level to 5 eV above. The dipole is the whole cell's, and is positive where its positive end is on top.", "in_order": [{"state": "the surface before the step", "is": "a minimum", "energy_eV": 0.0, "lengths_Å": {"Si97–Cl103": 2.06, "Cl103–Ta71": 4.42}, "bonded_neighbours_Å": {"Ta71": "N86 2.16, N87 2.20, N55 2.23, N83 2.24, N82 2.31, Si97 2.63", "Si97": "Cl103 2.06, Cl104 2.21, Cl102 2.22, Ta71 2.63", "Cl103": "Si97 2.06"}, "bader_charges_e": {"Ta71": 1.87, "Si97": 1.65, "Cl103": -0.77}, "moments_muB": {"cell": 1.07, "Ta71": 0.0, "Si97": 0.0, "Cl103": 0.0}, "work_function_eV": 3.89, "d_band_centres_from_the_fermi_level_eV": {"Ta71": -0.17}, "dipole_e_Å": -0.22}, {"state": "the path's start", "is": "a minimum", "energy_eV": -0.12, "lengths_Å": {"Si97–Cl103": 2.37, "Cl103–Ta71": 2.54}, "bonded_neighbours_Å": {"Ta71": "N83 2.22, N55 2.24, N86 2.25, N82 2.30, N87 2.35, Cl103 2.54", "Si97": "N82 1.82, Cl103 2.37, Cl102 2.54, Cl104 2.55", "Cl103": "Si97 2.37, Ta71 2.54"}, "bader_charges_e": {"Ta71": 1.82, "Si97": 1.44, "Cl103": -0.68}, "moments_muB": {"cell": 1.34, "Ta71": 0.0, "Si97": 0.01, "Cl103": 0.0}, "work_function_eV": 4.21, "dipole_e_Å": -0.45, "other_bonds_since_the_reactants": "Ta34–N93 and N82–Si97 formed, and Ta39–N82 and Ta71–Si97 parted"}, {"state": "the saddle", "is": "a saddle", "energy_eV": -0.01, "lengths_Å": {"Si97–Cl103": 2.75, "Cl103–Ta71": 2.46}, "imaginary_wavenumber_per_cm": 165, "bonded_neighbours_Å": {"Ta71": "N83 2.22, N86 2.24, N82 2.28, N55 2.28, N87 2.35, Cl103 2.46", "Si97": "N82 1.78, Cl102 2.51, Cl104 2.55", "Cl103": "Ta71 2.46"}, "bader_charges_e": {"Ta71": 1.88, "Si97": 1.31, "Cl103": -0.64}, "moments_muB": {"cell": 1.5, "Ta71": 0.01, "Si97": 0.12, "Cl103": 0.02}, "work_function_eV": 4.29, "dipole_e_Å": -0.53, "other_bonds_since_the_reactants": "Ta34–N93 and N82–Si97 formed, and Ta39–N82 and Ta71–Si97 parted"}, {"state": "the path's end", "is": "a minimum", "energy_eV": -0.21, "lengths_Å": {"Si97–Cl103": 3.42, "Cl103–Ta71": 2.39}, "bonded_neighbours_Å": {"Ta71": "N83 2.22, N82 2.24, N86 2.24, N55 2.31, N87 2.34, Cl103 2.39", "Si97": "N82 1.77, Cl102 2.51, Cl104 2.59, Ta66 2.75", "Cl103": "Ta71 2.39"}, "bader_charges_e": {"Ta71": 1.96, "Si97": 1.08, "Cl103": -0.64}, "moments_muB": {"cell": 0.16, "Ta71": -0.01, "Si97": -0.31, "Cl103": -0.01}, "work_function_eV": 4.36, "dipole_e_Å": -0.6, "other_bonds_since_the_reactants": "Ta34–N93, Ta66–Si97 and N82–Si97 formed, and Ta39–N82 and Ta71–Si97 parted"}]}, "structures": {"about": "Positions in Å of the reacting groups and the atoms that hold them, with the vacuum along +z. The slab is periodic in its plane, so two bonded atoms may be printed a cell apart. The minima and saddles are r²SCAN+rVV10's.", "the path's start": "N55 7.81 10.68 8.11; Ta66 4.78 7.84 10.26; Ta71 7.62 10.75 10.34; N82 6.15 9.23 11.25; N83 6.20 12.45 10.43; N86 9.33 9.29 10.36; N87 9.28 12.42 10.28; Si97 6.20 9.28 13.07; Cl102 7.95 7.46 12.79; Cl103 7.87 10.95 12.87; Cl104 4.49 11.16 12.79", "the saddle": "N55 7.80 10.68 8.12; Ta66 4.76 7.83 10.28; Ta71 7.63 10.75 10.39; N82 6.16 9.23 11.22; N83 6.19 12.45 10.42; N86 9.33 9.29 10.35; N87 9.28 12.43 10.27; Si97 5.95 9.02 12.98; Cl102 7.91 7.46 12.80; Cl103 7.89 10.97 12.83; Cl104 4.48 11.10 12.79", "the path's end": "N55 7.79 10.69 8.13; Ta66 4.73 7.83 10.32; Ta71 7.65 10.77 10.44; N82 6.19 9.27 11.23; N83 6.19 12.45 10.41; N86 9.33 9.30 10.35; N87 9.29 12.44 10.25; Si97 5.60 8.67 12.79; Cl102 7.79 7.44 12.81; Cl103 7.98 11.13 12.77; Cl104 4.48 11.00 12.81"}, "notes_on_the_results": {"doubts": ["The program warned of the electronic state or energy of the lowest product (unconfirmed state).", "By the path's start, Ta34–N93 formed too. The equation doesn't show that, and the energies include it.", "The program warned of the electronic state or energy of the saddle (unconfirmed state).", "The program warned of the electronic state or energy of the path's end (changed order)."]}, "run_times": ["search for the lowest product with the learned potential PET-MAD and D3(BJ), 2 runs (104 atoms): 242 to 384 s each on 16 vCPUs (AMD EPYC, Intel Xeon).", "first guesses at the step's saddles with the learned potential PET-MAD and D3(BJ), 2 runs (104 atoms): 250 to 273 s each on 16 vCPUs (AMD EPYC, Intel Xeon).", "relaxations with a learned potential, and not DFT, 2 runs (104 atoms): 21 to 67 s each on one shared H100.", "checks of the proposed structures with the learned potential PET-MAD and D3(BJ), 3 runs (104 atoms): 28 to 92 s each on 8 vCPUs (AMD EPYC, Intel Xeon).", "r²SCAN+rVV10 relaxation in our DFT code, with the learned potential PET-MAD choosing the steps (96 atoms): 618 s on 16 vCPUs (AMD EPYC).", "a run of our DFT code that needed more memory (96 atoms): 10,564 s on 16 vCPUs (AMD EPYC).", "r²SCAN+rVV10 single point in our DFT code, with a search for lower electronic states, 11 runs (96 to 104 atoms): 1,698 to 9,164 s each on 32 vCPUs (AMD EPYC, Intel Xeon).", "r²SCAN+rVV10 relaxation of a molecule in our DFT code, with the learned potential PET-MAD choosing the steps (8 atoms): 21 s on 8 vCPUs (AMD EPYC).", "r²SCAN+rVV10 single point of a molecule in our DFT code, with a search for lower electronic states (8 atoms): 29 s on 8 vCPUs (AMD EPYC).", "r²SCAN+rVV10 relaxation in our DFT code, with the learned potential PET-MAD choosing the steps, 7 runs (104 atoms): 1,301 to 9,562 s each on 32 vCPUs (AMD EPYC, Intel Xeon).", "search for the step's paths with the learned potential PET-MAD and D3(BJ) (104 atoms): 2,387 s on 16 vCPUs (AMD EPYC).", "searches for saddles and their ends with a learned potential, and not DFT, 3 runs (104 atoms): 8 to 38 s each on one shared H100.", "turning groups about their bonds, with no energies: 2 s on 4 vCPUs (AMD EPYC).", "r²SCAN+rVV10 search for saddles and their ends in our DFT code, with the learned potential PET-MAD choosing the steps (104 atoms): 31,968 s on 32 vCPUs (AMD EPYC).", "rev-vdW-DF2 single point in our DFT code, with a search for lower electronic states, 2 runs (104 atoms): 442 to 694 s each on 32 vCPUs (AMD EPYC, AMD EPYC 9755).", "RPBE single point in our DFT code, with a search for lower electronic states, 2 runs (104 atoms): 1,034 to 1,380 s each on 32 vCPUs (AMD EPYC).", "rev-vdW-DF2 single points on 3 structures in our DFT code, with a search for lower electronic states (104 atoms): 1,283 s on 32 vCPUs (AMD EPYC).", "RPBE single points on 3 structures in our DFT code, with a search for lower electronic states (104 atoms): 7,225 s on 32 vCPUs (AMD EPYC 9755).", "r²SCAN+rVV10 force constants by finite differences in our DFT code, 4 runs (104 atoms): 5,002 to 9,844 s each on 32 vCPUs (AMD EPYC, Intel Xeon, Intel Xeon Platinum 8488C)."]}